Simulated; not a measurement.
{"formula": "BaCu2Te2Se6", "space_group": "P-1", "property": "band gap under pressure", "method": {"name": "r²SCAN+rVV10, from cells of slightly less and more volume with the shape and atoms relaxed, at 0 K", "program": "dft", "known_error": "In our tests of r²SCAN on nine mostly stiff crystals without moments, the gap's dE/d ln V was on average 1.0 eV from the measured one and its dE/dP 7 meV per GPa, though a soft crystal's error per GPa can be many times that."}, "notes": ["The slopes leave out spin–orbit coupling, which can change them.", "The remaining notes are on the crystal's structure and ground state.", "r²SCAN+rVV10 puts Cu's and Ag's filled d levels too high, so such a compound's gap is typically 0.6 to 1.1 eV too narrow, and can close."], "caution": "The crystal's structure or ground state is in some doubt; see the notes after the results.", "values": {"gap_slope_with_pressure_meV_per_GPa": -103, "gap_slope_with_log_volume_eV": 2.25, "least_direct_gap_slope_with_log_volume_eV": 1.47, "hydrostatic_bulk_modulus_GPa": 21.7}, "structure": {"cell": {"a": 7.314, "b": 6.694, "c": 7.172, "alpha": 69.39, "beta": 76.39, "gamma": 66.38}, "sites": [["Ba", "1a", 0, 0, 0], ["Cu", "2i", 0.4924, 0.1927, 0.6356], ["Te", "2i", -0.0286, 0.3429, 0.3289], ["Se", "2i", 0.2842, 0.6354, 0.3573], ["Se", "2i", 0.2946, 0.3258, 0.9121], ["Se", "2i", 0.3072, 0.9906, 0.5971]], "relaxed_in": "r²SCAN+rVV10", "starting_structure": "a calculated one from the Alexandria database"}, "ground_state": {"method": "r²SCAN+rVV10", "program": "dft", "energy_above_hull_meV_per_atom": 97, "band_gap_eV": 0.13, "band_gap_with_spin_orbit_eV": 0.13, "magnetic_order": "none"}, "notes_on_the_results": {"notes": ["With 1% less and more volume (steps of 0.01 in ln V), and the shape and atoms relaxed, the pressure changes by +0.22 and −0.21 GPa, which is a bulk modulus of 21.7 GPa. Each 1% of volume changes a by 0.17%, b by 0.44% and c by 0.26%, and the angles too.", "The r²SCAN+rVV10 gap changes by −23 meV when squeezed and by +22 meV when stretched, so dE/d ln V is 2.25 eV and dE/dP is −103.4 meV per GPa.", "The least direct gap changes by −15 meV when squeezed and by +15 meV when stretched, so its dE/d ln V is 1.47 eV and its dE/dP is −67.7 meV per GPa.", "The remaining notes are on the crystal's structure and ground state.", "The crystal's relaxation moved far from the starting structure."]}, "run_times": {"this_property": ["r²SCAN+rVV10 relaxation in a fixed cell, 11 runs (11 atoms, 144 k-points): from 15 s (1 step) to 56 s (7 steps) on 16 vCPUs (AMD EPYC), summing to 6.6 min.", "r²SCAN+rVV10 single point with band energies, 3 runs (11 atoms, 80 k-points): from 19 s to 21 s (both of those: bands at 242 k-points) on 16 vCPUs (AMD EPYC), summing to 60 s.", "Together these used 2.0 vCPU-hours."]}}